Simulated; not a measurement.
{"formula": "Sc2Mn3Si", "space_group": "P6_3/mmc", "property": "relaxed structure and formation energy", "method": {"name": "r²SCAN", "program": "dft", "known_error": "On magnetic metals in our tests, it missed measured formation enthalpies by 0.08 eV per atom and volumes by 2% on average. Its competing phases and elements may have used one too. Put on one zero, their energies agreed within 0.13 meV per atom in nine of ten, but about one magnetic run in fifty ended in another state."}, "notes": ["A learned potential took the relaxation's first steps, and DFT finished it. No distortion of lower symmetry was looked for, except any that an order of spins or orbitals brings, so the crystal may be unstable against one.", "The hull is built from a list of measured and predicted phases of these elements, in the same method. Most of those were relaxed by a learned potential and then loosely by DFT, which in a few left the potential's cell as it was.", "In our tests the cohesive energies of 22 transition metals missed by 0.4 eV per atom on average, and a compound carries its elements' errors in proportion.", "The states at the Fermi level are averaged over about 0.1 eV.", "The formation energy is relative to hcp Sc (ferromagnetic in r²SCAN, unlike the real metal; the moments lower that metal by about 40 meV per Sc atom), antiferromagnetic δ-Mn (lower in r²SCAN than its usual form) and diamond Si.", "Our list of phases has no other structure of this formula, so none was compared.", "r²SCAN can give a metal moments that are too large, or that the real one lacks, and can choose the wrong order.", "r²SCAN's large moments on Mn made several metals' volumes over 5% too large in our tests."], "caution": "Some of these results are doubtful; see the notes after them.", "values": {"formation_energy_eV_per_atom": -0.37, "energy_above_hull_meV_per_atom": 39, "cohesive_energy_eV_per_atom": 4.11, "band_gap_eV": 0.0, "states_at_fermi_level_per_eV_per_atom": 0.73, "unenhanced_sommerfeld_coefficient_mJ_per_K2_per_mol_of_atoms": 1.71, "density_g_per_cm3": 4.86, "volume_Å3_per_atom": 16.12, "magnetic_order": "ferrimagnetic", "kind_of_order_is_decided_in_this_method": true, "net_moment_μB_per_formula_unit": 2.8, "dimensions_of_bonding": 3, "is_polar": false, "nearest_neighbours_Å": {"Mn–Mn": 2.56, "Mn–Si": 2.57, "Sc–Mn": 2.99}, "neighbours": {"Sc": "9 Mn (3 at 2.99 and 6 at 3.02 Å), 3 Si at 3.04 Å and 4 Sc (1 at 3.11 and 3 at 3.17 Å)", "Mn": "4 Mn (2 at 2.56 and 2 at 2.63 Å), 2 Si at 2.57 Å and 6 Sc (2 at 2.99 and 4 at 3.02 Å) [icosahedron]", "Si": "6 Mn at 2.57 Å and 6 Sc at 3.04 Å [icosahedron]"}, "lowest_mixture_of_other_formulas": [{"formula": "ScMn2", "space_group": "Fd-3m", "share_of_atoms": 0.5, "formation_energy_eV_per_atom": -0.138, "structure_is_by_analogy": true}, {"formula": "ScMnSi", "space_group": "Pnma", "share_of_atoms": 0.5, "formation_energy_eV_per_atom": -0.679, "structure_is_by_analogy": true}], "energy_above_that_mixture_meV_per_atom": 39}, "structure": {"cell": {"a": 5.182, "c": 8.314}, "sites": [["Sc", "4f", "1/3", "2/3", 0.0631], ["Mn", "6h", 0.8311, 0.6622, 0.25], ["Si", "2a", 0, 0, 0]], "relaxed_in": "r²SCAN", "before_relaxation": {"source": "a calculated one from the Materials Project", "space_group": "P6_3/mmc", "cell": {"a": 4.892, "c": 8.076}, "sites": [["Sc", "4f", "1/3", "2/3", 0.0663], ["Mn", "6h", 0.8243, 0.6486, 0.25], ["Si", "2a", 0, 0, 0]]}}, "notes_on_the_results": {"notes": ["A non-collinear magnetic order, of which none was calculated, is likely to be lower.", "In its magnetic order, a distortion strains the crystal by up to 1.9% and shifts atoms by up to 0.03 Å, which is averaged out in the structure that is given."]}, "run_times": {"relaxation_and_ground_state": ["The learned potential PET-OMat, first guess at the structure, which DFT may not use (12 atoms): 10 s on 4 vCPUs (AMD EPYC).", "r²SCAN single point, 2 runs (12 atoms, spin-polarised): 17 s (75 k-points) and 40 s (320 k-points, light settings) on 4 vCPUs (AMD EPYC).", "r²SCAN relaxation, 5 runs (12 atoms, spin-polarised): from 12 s (245 k-points, 3 steps) to 65 s (245 k-points, 8 steps) on 16 vCPUs (AMD EPYC), summing to 2.6 min.", "r²SCAN single point, 3 runs (12 atoms, spin-polarised, light settings): from 20 s to 38 s (both of those: 320 k-points) on 4 vCPUs (AMD EPYC), summing to 83 s.", "r²SCAN single point, 14 runs (spin-polarised): from 11 s (12 atoms, 320 k-points, light settings) to 40 s (24 atoms, 192 k-points, light settings) on 16 vCPUs (AMD EPYC), summing to 4.7 min.", "r²SCAN single point with band energies (12 atoms, 500 k-points, bands at 193 k-points, spin-polarised): 35 s on 16 vCPUs (AMD EPYC).", "Together these used 2.3 vCPU-hours."]}}